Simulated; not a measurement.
{"formula": "Sr2O(CN2)", "space_group": "R-3m", "property": "Seebeck coefficient against doping and temperature", "of": {"carriers": "electrons"}, "method": {"name": "Boltzmann equation at a constant relaxation time, on HSE06's bands with spin–orbit coupling, as our own script fitted them to its levels and r²SCAN's", "program": "The DFT code and BoltzTraP2 26.3.1", "known_error": "In our only tests with gaps over 1 eV in r²SCAN, on three oxides and TiCoSb, whose gaps reach 2.2 eV, it fell short of all 14 measured coefficients, typically by a third. Our checks add no k-points between the lines that a note describes, so a value can occasionally be off by several times what they show, above all where many bands cross near an edge, as in a supercell."}, "notes": ["Each mass is that of one parabolic band with as many electrons and the same conductivity or Seebeck coefficient.", "The values without an axis are for grains of all orientations side by side.", "While one sign of carrier conducts, the coefficient depends on how the relaxation time changes with energy, and not on its length. The second set of values has scattering in proportion to the density of states, which in doped crystals missed measurements by more, nearly always falling short, and sometimes had the wrong sign.", "Doping only moves the Fermi level in the static crystal's bands, which is crude at 10²¹ per cm³. Phonon drag and polarons are left out, and whether the crystal can be so doped or so heated isn't calculated.", "The remaining notes are on the crystal's structure and ground state.", "The gap in r²SCAN is typically 20 to 30% too narrow, by our tests."], "caution": "Some of these results are doubtful; see the notes after them.", "values": {"net_doping_per_cm3": [1e+18, 1e+19, 1e+20, 1e+21], "seebeck_coefficient_microvolt_per_K": {"300 K": [-585, -388, -200, -66], "600 K": [-681, -483, -289, -118], "900 K": [-735, -537, -340, -157]}, "seebeck_coefficient_with_scattering_by_density_of_states_microvolt_per_K": {"300 K": [-529, -333, -151, -36], "600 K": [-625, -427, -235, -84], "900 K": [-684, -485, -291, -123]}, "seebeck_coefficient_by_axis_microvolt_per_K": {"a": {"300 K": [-587, -390, -202, -70], "600 K": [-686, -488, -294, -124], "900 K": [-741, -542, -346, -162]}, "c": {"300 K": [-577, -379, -190, -41], "600 K": [-655, -457, -261, -81], "900 K": [-696, -498, -300, -112]}}, "conductivity_over_relaxation_time_1e18_per_ohm_m_s": {"300 K": [0.036, 0.36, 3.6, 34], "600 K": [0.035, 0.35, 3.5, 33], "900 K": [0.033, 0.33, 3.3, 32]}, "conductivity_over_relaxation_time_by_axis_1e18_per_ohm_m_s": {"a": {"300 K": [0.045, 0.45, 4.5, 44], "600 K": [0.044, 0.44, 4.4, 43], "900 K": [0.043, 0.43, 4.3, 42]}, "c": {"300 K": [0.019, 0.19, 1.9, 14], "600 K": [0.016, 0.16, 1.6, 12], "900 K": [0.013, 0.13, 1.3, 10]}}, "fermi_level_above_the_conduction_band_bottom_eV": {"300 K": [-0.11, -0.05, 0.02, 0.17], "600 K": [-0.28, -0.16, -0.03, 0.15], "900 K": [-0.47, -0.29, -0.1, 0.12]}, "conductivity_mass_in_electron_masses": {"300 K": [0.78, 0.78, 0.78, 0.84], "600 K": [0.81, 0.81, 0.82, 0.87], "900 K": [0.85, 0.85, 0.85, 0.89]}, "seebeck_mass_in_electron_masses": {"300 K": [2.0, 2.0, 2.1, 2.3], "600 K": [2.1, 2.1, 2.2, 2.2], "900 K": [2.2, 2.2, 2.2, 2.2]}, "highest_power_factor_over_relaxation_time_1e10_W_per_m_K2_s": {"300 K": 17, "600 K": 46, "900 K": 78}, "doping_at_that_power_factor_per_cm3": {"300 K": 3e+20, "600 K": 7e+20, "900 K": 1e+21}, "seebeck_coefficient_at_that_power_factor_microvolt_per_K": {"300 K": -120, "600 K": -138, "900 K": -157}, "gap_of_these_bands_eV": 4.9}, "structure": {"cell": {"a": 3.806, "c": 24.217}, "sites": [["Sr", "6c", 0, 0, 0.2268], ["C", "3a", 0, 0, 0], ["O", "3b", 0, 0, 0.5], ["N", "6c", 0, 0, 0.0507]], "relaxed_in": "r²SCAN", "starting_structure": "a calculated one, made by putting other elements into a structure from the Materials Project or the Crystallography Open Database and relaxing it with the learned potential PET-OMat"}, "ground_state": {"method": "r²SCAN", "program": "dft", "energy_above_hull_meV_per_atom": 27, "magnetic_order": "none"}, "notes_on_the_results": {"notes": ["The bands are r²SCAN's, corrected by a fit to HSE06's own levels at 58 k-points. Near the edges the fit misses a point that is left out of it by about 1 meV, on average.", "The bands have a gap of 4.90 eV, against a gap of 4.05 eV in r²SCAN with spin–orbit coupling.", "Within 0.3 eV of their bottom, the conduction bands have minima at the zone-boundary point k = (0.5, 0, 0.5) (3 valleys) and at Γ (one valley, 0.03 eV higher). Here k is in the reciprocal axes of the conventional cell. Valleys with a barrier of under 15 meV between them count as one. Where two bands cross, the interpolation can make the crossing look like a valley.", "The sums count the calculated bands' states within 1.2 eV of the band edges, with BoltzTraP2's limit on the Fermi function's argument (fd._FD_XMAX) set to 60. For the second set, our script finds the mean squared velocity at each energy in bins of 0.005 meV, on up to eight randomly shifted k-meshes.", "BoltzTraP2 interpolated the bands from 593 k-points that symmetry leaves distinct, and misses further points near the edges by about 1 meV. The crystal's lattice planes lie up to 8.1 Å apart, so each k-point near a band edge was put on a line of 16 across the zone, at right angles to those planes. As a check, the sums were repeated with lines of half as many, and with a Fourier series that is smoother from one line to the next, each time with other random shifts. That changes the given tables of Seebeck coefficients and conductivities by 1% or less, with a coefficient's size taken as at least 86 μV/K and at most 500.", "The highest power factor is sought among the dopings of 10¹⁷ to 10²¹ per cm³ that give the coefficient the carriers' own sign, and leave the Fermi level within 0.5 eV of the gap. At 900 K it is still rising at one of those limits."]}, "run_times": {"this_property": ["r²SCAN+SOC single point with band energies, 3 runs (6 atoms, 100 k-points): from 6 s (bands at 50 k-points) to 11 s (bands at 148 k-points) on 16 vCPUs (AMD EPYC), summing to 25 s.", "r²SCAN+SOC single point with band energies, 2 runs (6 atoms, 100 k-points): 7 s (bands at 10 k-points) and 7 s (bands at 5 k-points) on 4 vCPUs (AMD EPYC).", "Gaussian-process model of a hybrid's correction to the bands, 3 runs: 1 to 2 s each on 4 vCPUs (AMD EPYC), summing to 4 s.", "HSE06+SOC single point with band energies, 2 runs (6 atoms, 50 k-points, light settings): 29 s (bands at 20 k-points) and 34 s (bands at 28 k-points) on 16 vCPUs (AMD EPYC).", "r²SCAN+SOC single point with band energies, 2 runs (6 atoms, 100 k-points, bands at 189 k-points): 31 to 33 s each on 16 vCPUs (Intel Xeon).", "BoltzTraP2, band interpolation and Boltzmann transport, 3 runs (6 atoms, 6 bands): from 22 s to 29 s (both of those: 593 irreducible k-points) on 4 vCPUs (AMD EPYC), summing to 77 s.", "BoltzTraP2, band interpolation and search for valleys (6 atoms, 6 bands, 221 irreducible k-points): 6 s on 4 vCPUs (AMD EPYC).", "Together these used 47 vCPU-minutes."]}}